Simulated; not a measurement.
{"formula": "Hf2Sb2S7", "space_group": "Imm2", "property": "large polarons", "method": {"name": "r²SCAN+rVV10, by Fröhlich's model and Feynman's solution of it, from the band masses, the Born charges and the vibrations at Γ, with the response to a field in r²SCAN", "program": "dft", "known_error": "In our tests on six simple semiconductors and halides, the electrons' coupling lay within 20% of the value that follows from measurements in five (listed by Devreese, arXiv:cond-mat/0004497) and was half of it in CuCl (whose measured phonon we took from memory), and holes, edges of d or f bands and compounds of Pb, Bi or Po weren't tested."}, "notes": ["The values leave out spin–orbit coupling.", "The remaining notes are on the crystal's structure and ground state.", "The gap in r²SCAN+rVV10 is typically 20 to 30% too narrow, by our tests."], "caution": "Some of these results are doubtful; see the notes after them.", "structure": {"cell": {"a": 3.657, "b": 13.549, "c": 11.287}, "sites": [["Hf", "2a", 0, 0, 0], ["Hf", "2b", 0, 0.5, 0.2073], ["Sb", "4d", 0, 0.2152, 0.4946], ["S", "2a", 0, 0, 0.5453], ["S", "4d", 0, 0.1114, 0.8259], ["S", "4d", 0, 0.3078, 0.1411], ["S", "4d", 0, 0.3897, 0.5859]], "relaxed_in": "r²SCAN+rVV10", "starting_structure": "a calculated one from the Alexandria database"}, "values": {"electron_frohlich_coupling": null, "electron_polaron_binding_meV": null, "electron_polaron_mass_m_e": null, "hole_frohlich_coupling": null, "hole_polaron_binding_meV": null, "hole_polaron_mass_m_e": null, "mean_longitudinal_polar_phonon_meV": null}, "ground_state": {"method": "r²SCAN+rVV10", "program": "dft", "energy_above_hull_meV_per_atom": 116, "magnetic_order": "none"}, "notes_on_the_results": {"notes": ["A vibration at Γ is imaginary, at 50i cm⁻¹, so the crystal would distort. That vibration's kinetic energy is 50% Sb, 32% S and 19% Hf. The model can't be solved with that vibration. ε∞, which doesn't depend on the vibrations, is 8.36.", "The remaining notes are on the crystal's structure and ground state.", "The crystal's relaxation moved far from the starting structure."]}, "run_times": {"this_property": ["r²SCAN+rVV10 finite-difference Γ-point phonons with their ground state (11 atoms, 81 k-points): 2.7 min on 16 vCPUs (Intel Xeon).", "r²SCAN DFPT permittivity and Born charges with their ground state (11 atoms, 81 k-points, further k-points of its own for the field's response): 86 s on 16 vCPUs (Intel Xeon).", "r²SCAN+rVV10 single point with band energies, 2 runs (11 atoms, 40 k-points, bands at 105 k-points): 13 to 17 s each on 16 vCPUs (Intel Xeon).", "r²SCAN+rVV10 single point with band energies, 3 runs (11 atoms, 40 k-points, bands at 7 k-points): 17 to 19 s each on 4 vCPUs (Intel Xeon), summing to 53 s.", "Together these used 77 vCPU-minutes."]}}